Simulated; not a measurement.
{"formula": "MnSnO(PO4)", "space_group": "P-1", "property": "altermagnetism and spin splitting", "method": {"name": "r²SCAN+U (U = 1.7 eV on Mn)", "program": "dft", "known_error": "Its classing of a given order agreed with a second analysis for all 137 antiferromagnets in our tests, so it is as sure as the calculated order and structure."}, "notes": ["The values leave out spin–orbit coupling.", "The remaining notes are on the crystal's structure and ground state.", "In our tests on oxides of divalent Mn or Ni, the gap in r²SCAN with a U was mostly too narrow, by up to 1.8 eV.", "r²SCAN+U can choose the wrong magnetic order, or give one to a crystal that really has none."], "structure": {"cell": {"a": 5.248, "b": 6.229, "c": 6.494, "alpha": 104.55, "beta": 110.14, "gamma": 97.89}, "sites": [["Mn", "2i", 0.1648, 0.1134, 0.2923], ["Sn", "2i", 0.4167, 0.7231, 0.9727], ["P", "2i", 0.1729, 0.6658, 0.3869], ["O", "2i", 0.0451, 0.4196, 0.2131], ["O", "2i", 0.0601, 0.2295, 0.5838], ["O", "2i", 0.2485, 0.0152, 0.9561], ["O", "2i", 0.335, 0.8091, 0.2846], ["O", "2i", 0.3975, 0.6726, 0.6189]], "relaxed_in": "r²SCAN+U (U = 1.7 eV on Mn)", "starting_structure": "a calculated one from the Open Quantum Materials Database"}, "values": {"is_altermagnet": false, "largest_spin_moment_within_a_sphere_μB": 4.21}, "ground_state": {"method": "r²SCAN+U", "program": "dft", "energy_above_hull_meV_per_atom": 56, "magnetic_order": "antiferromagnetic"}, "notes_on_the_results": {"notes": ["In the calculated order, spins are parallel out to 3.39 Å, and opposed in all of the Mn–Mn pairs at 4.09 Å and in none at 4.29 Å. The real crystal's pattern can be another.", "It isn't an altermagnet, since a translation takes one spin's atoms to the other's, which makes the two spins' bands the same at every k-point. None of the orders that were searched is one."]}}